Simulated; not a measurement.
{"formula": "C4H9CdCl3N2O", "space_group": "P2_1/c", "property": "orbital make-up of the electronic states", "method": {"name": "r²SCAN+rVV10, with Löwdin's projections of the states", "program": "our DFT code", "known_error": "In our tests on 61 crystals, our DFT code and VASP agreed within 0.05 eV on a centre and 1 point on a share nine times in ten, but another choice of orbitals often changes a share by 10 to 60% of itself, and typically moves a centre by 0.1 eV, or by 0.3 for an early metal's d and 0.7 for a metal's p."}, "notes": ["Our DFT code projects the states on free atoms' orbitals, made orthogonal by Löwdin's method, and our own script averages over energy, so counts and shares are approximate.", "A shell's centre is the mean energy of the middle 80% of its filled states, over all its element's atoms, and its marks are the means around their 10% and 90% points. Its count includes its share of the bonds, so a formally empty shell has one too.", "In our tests against measurement (in arXiv:1505.05245 and arXiv:2007.11150), r²SCAN put the d states of Zn and Cd 1.6 to 3.2 eV too high.", "Energies are from the valence-band top, and states are counted down to −12 eV, or −17 for Cd 4d. A shell may have gaps between its marks, so its centre is a mean and needn't be a level. Weight in a distant band can pull a mark far out, and the centre too.", "The shares of the highest filled and the lowest empty state are means over any states that are degenerate with them. Those within 0.3 eV can differ, since a flatter band nearby can outweigh that state.", "The rest of the states lies in shells that aren't named, such as most elements' outer s, or in no orbital, as between the atoms. At the lowest empty state it is so large that the named shells are a poor description. Most metals' empty p shells aren't projected on, so their neighbours' counts and shares take in part of that weight.", "The remaining notes are on the crystal's structure and ground state.", "The gap in r²SCAN+rVV10 is typically 20 to 30% too narrow, by our tests."], "caution": "Some of these results are doubtful; see the notes after them.", "values": {"filled_shells": {"N 2p": {"electrons_per_atom": 3.6, "centre_eV": -6.29, "lower_mark_eV": -10.9, "upper_mark_eV": -2.2}, "H 1s": {"electrons_per_atom": 0.5, "centre_eV": -6.07, "lower_mark_eV": -9.8, "upper_mark_eV": -3.9}, "Cd 4d": {"electrons_per_atom": 10.0, "centre_eV": -6.49, "lower_mark_eV": -6.8, "upper_mark_eV": -5.7}, "C 2p": {"electrons_per_atom": 2.7, "centre_eV": -4.87, "lower_mark_eV": -8.7, "upper_mark_eV": -0.5}, "O 2p": {"electrons_per_atom": 5.0, "centre_eV": -4.69, "lower_mark_eV": -7.9, "upper_mark_eV": -1.7}, "Cl 3p": {"electrons_per_atom": 5.7, "centre_eV": -1.31, "lower_mark_eV": -3.0, "upper_mark_eV": -0.6}}, "shares_within_0.3_eV_of_the_valence_band_top_percent": {"C 2p": 56, "Cl 3p": 34, "N 2p": 5, "H 1s": 2, "Cd 4d": 2, "the rest": 1}, "shares_within_0.3_eV_of_the_conduction_band_bottom_percent": {"C 2p": 40, "N 2p": 29, "H 1s": 10, "Cl 3p": 3, "the rest": 18}, "shares_of_the_highest_filled_state_percent": {"C 2p": 83, "N 2p": 7, "Cl 3p": 6, "H 1s": 3}, "shares_of_the_lowest_empty_state_percent": {"H 1s": 16, "Cl 3p": 14, "C 2p": 1, "O 2p": 1, "the rest": 68}}, "structure": {"cell": {"a": 8.979, "b": 14.463, "c": 7.366, "beta": 94.38}, "sites": [["N", "4e", 0.0583, 0.0501, 0.2074], ["N", "4e", 0.1462, 0.0191, 0.7473], ["H", "4e", 0.0242, 0.6437, 0.9484], ["H", "4e", 0.0331, 0.6751, 0.4119], ["H", "4e", 0.1128, 0.6562, 0.7434], ["H", "4e", 0.1708, 0.0621, 0.2032], ["H", "4e", 0.1945, 0.585, 0.9168], ["H", "4e", 0.2224, 0.0662, 0.7067], ["H", "4e", 0.2999, 0.5846, 0.3554], ["H", "4e", 0.4076, 0.0863, 0.4891], ["H", "4e", 0.4765, 0.0624, 0.6854], ["Cd", "4e", 0.4201, 0.2364, 0.1574], ["C", "4e", 0.0023, 0.5276, 0.7729], ["C", "4e", 0.0554, 0.6085, 0.355], ["C", "4e", 0.088, 0.6074, 0.8502], ["C", "4e", 0.1852, 0.5645, 0.3265], ["O", "4e", 0.4008, 0.1005, 0.6186], ["Cl", "4e", 0.2112, 0.2411, 0.89], ["Cl", "4e", 0.3787, 0.7376, 0.5783], ["Cl", "4e", 0.406, 0.0568, 0.2002]], "relaxed_in": "r²SCAN+rVV10", "starting_structure": "a measured one from the Crystallography Open Database"}, "ground_state": {"method": "r²SCAN+rVV10", "program": "our DFT code", "energy_above_hull_meV_per_atom": 119, "magnetic_order": "none"}, "notes_on_the_results": {"notes": ["What a shell has below the lowest energy that is counted, as in the 2s bands of N, O and F, is left out, so its count can be short. That limit may run through a band here, so the marks and centres of N 2p may depend on it.", "The remaining notes are on the crystal's structure and ground state.", "Its volume ends 5% smaller than in the measured structure from which it began. The calculation leaves out thermal and zero-point expansion."]}, "run_times": {"this_property": ["Our DFT code, r²SCAN+rVV10 single point with density of states (80 atoms, 36 k-points, 224-point k-mesh for the density of states): 3.9 min on 16 vCPUs (AMD EPYC)."]}}